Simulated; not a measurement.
{"formula": "InIrSe3", "space_group": "R-3", "property": "band gap under pressure", "method": {"name": "r²SCAN+rVV10, from cells of slightly less and more volume with the shape and atoms relaxed, at 0 K", "program": "dft", "known_error": "In our tests of r²SCAN on nine mostly stiff crystals without moments, the gap's dE/d ln V was on average 1.0 eV from the measured one and its dE/dP 7 meV per GPa, though a soft crystal's error per GPa can be many times that."}, "notes": ["The slopes leave out spin–orbit coupling, which can change them."], "caution": "Some of these results are doubtful; see the notes after them.", "values": {"gap_slope_with_pressure_meV_per_GPa": 118, "gap_slope_with_log_volume_eV": -5.9, "least_direct_gap_slope_with_log_volume_eV": null, "hydrostatic_bulk_modulus_GPa": 49.9}, "structure": {"cell": {"a": 6.573, "c": 19.561}, "sites": [["In", "3a", 0, 0, 0], ["In", "3b", 0, 0, 0.5], ["Ir", "6c", 0, 0, 0.1743], ["Se", "18f", 0.0161, 0.3159, 0.9021]], "relaxed_in": "r²SCAN+rVV10", "starting_structure": "a calculated one from the Alexandria database"}, "ground_state": {"method": "r²SCAN+rVV10", "program": "dft", "energy_above_hull_meV_per_atom": 63, "band_gap_eV": 0.33, "band_gap_with_spin_orbit_eV": 0.33, "magnetic_order": "none"}, "notes_on_the_results": {"notes": ["With 1% less and more volume (steps of 0.01 in ln V), and the shape and atoms relaxed, the pressure changes by +0.50 and −0.49 GPa, which is a bulk modulus of 49.9 GPa. Each 1% of volume changes a by 0.17% and c by 0.66%.", "The r²SCAN+rVV10 gap changes by +59 meV when squeezed and by −59 meV when stretched, so dE/d ln V is −5.90 eV and dE/dP is 118.2 meV per GPa.", "The least direct gap changes by +24 meV when squeezed and by −54 meV when stretched. Those make no single slope. The squeezed side alone gives a dE/d ln V of −2.37 eV and the stretched side −5.40, and neither counts as a result.", "The remaining notes are on the crystal's structure and ground state.", "In r²SCAN+rVV10, a gap as narrow as this crystal's is often half the real one, or less."]}, "run_times": {"this_property": ["r²SCAN+rVV10 relaxation in a fixed cell, 5 runs (10 atoms, 196 k-points): from 7 s (1 step) to 18 s (5 steps) on 16 vCPUs, summing to 59 s.", "r²SCAN+rVV10 single point with band energies, 3 runs (10 atoms, 100 k-points, bands at 40 k-points): 7 s each on 16 vCPUs (AMD EPYC), summing to 21 s.", "Together these used 21 vCPU-minutes."]}}